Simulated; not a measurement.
{"fragment": "SiCl4", "formula": "SiCl4", "covered_by": "Cl*, 10 in the cell, or 9.0 a nm²", "face": "CoSi₂(111)", "about": "Part of a network of reactions for the thermal atomic layer deposition of CoSi2 on itself. The slab was cut from the crystal at rev-vdW-DF2's lattice (a = 5.349 Å), and is 10.7 Å thick, with its lowest 50% of atoms held and Si outermost. In rev-vdW-DF2 it had the lowest surface energy of 18 endings of 9 low-index faces that aren't polar, each in its smallest cell, at chemical potentials midway between those of the film's equilibria with its two neighbouring solids. In rev-vdW-DF2's tests of this slab with Cl, CO and an adatom, a finer k-mesh than the energies' moved an energy of adsorption by up to 0.02 eV (1.6%), a wider cell (where the site was the same) by 0.01 eV (1.2%), and more held layers by 0.09 eV (7.5%), where the percentages are of those energies' mean size.", "method": "Plane-wave PAW DFT in our DFT code. rev-vdW-DF2 made the structures and vibrations, from starts that learned potentials proposed, and r²SCAN+rVV10, optB88-vdW and RPBE are single points on those structures. optB88-vdW is close kin to rev-vdW-DF2, so their agreement shows little. RPBE has no dispersion, so it binds large fragments too weakly, to the slab and to each other. A star marks what is adsorbed. Energies are electronic, with no zero-point energy unless they say so. PET-MAD ran with D3 dispersion. The slab is Co36Si72, with its lowest 54 atoms held, in a cell of 1.12 nm² by 32.5 Å, with a dipole correction. Its k-mesh is 2×2 shifted for structures and 3×3 shifted for energies, which are extrapolated from a Gaussian smearing of 0.2 eV. Each energy had a search for lower electronic states. rev-vdW-DF2's also tested for a magnet, and the other methods have spin only where it found one. In a bond or a structure the slab's atoms are marked (s) and the layer's (l), and z is from the slab's highest atom under the layer alone. Atoms count as bonded within 1.22 times the sum of their covalent radii plus 0.1 Å, and hollows of different stacking aren't told apart. Wavenumbers are with the slab held still, so by the reduced mass the stretch of a bond to one of its atoms is too low, by up to about half where that atom is much the lighter. The layer is held still too, so the stretch of a heavy atom's bond to one of its light atoms can be several times too low. The layer's copies are spectators, and whatever the equation names is added to them. Every structure has that same count, which stay whole on the slab but are arranged anew, and its energy is taken against the layer alone, as its own search arranged it, which needn't be the lowest way. What is added can squeeze the spectators into the rest of a small cell, which can cost more than on a wide face at this coverage. Only a metal atom that is added, bare or in a complex, may bond to spectators, and not if one of its ligands is their like. Any other bond to one counts as another species, and so as another step. Whether such a layer would form, or last at a process's temperature, isn't tested here.", "the_layer_alone_in_rev-vdW-DF2": {"copies_by_their_bonds": {"Cl to 1 Si": 9, "Cl to 1 Co and 1 Si": 1}, "it_rebuilds_the_face": "It moves atoms of the slab by up to about 1.5 Å."}, "known_errors": ["Against 9 binding energies of H, O and small molecules on Ru, Rh and Ir, derived from measurements, the mean absolute error was 0.33 eV (29% of the mean size) in rev-vdW-DF2, 0.49 (43%) in r²SCAN+rVV10, 0.33 (29%) in optB88-vdW and 0.29 (25%) in RPBE. In rev-vdW-DF2, all of them were too strong. RPBE's error is mostly that of NH₃ and two alkanes, which it binds too weakly or not at all. In rev-vdW-DF2, 7 differences between them of over 0.2 eV (0.61 on average) were 25% off, and 100% had the right sign. So rev-vdW-DF2 missed our pass mark (0.2 eV and 25%, with differences under 50% off and 85% right in sign). Trends between faces are barely tested. No measured case had a halogen, a precursor or a large ligand, or was on Mo or a compound.", "That check is of clean faces. Among spectators only two values were checked, water's binding among O on Ru and CO's barrier to burning among O on Rh (with 0.44 of a layer, against the measured 0.5), and the mean absolute error was 0.18 eV (20% of the mean size) in rev-vdW-DF2, 0.33 (37%) in r²SCAN+rVV10, 0.18 (21%) in optB88-vdW and 0.27 (30%) in RPBE. These are too few for a pass.", "A lower arrangement may exist. A fragment that is no step's reactant has seldom had such a start.", "Of 161 random states and tops on covered faces, a search twice as long from another seed found one lower by over 0.1 eV for 29 (18%), by 1.12 eV at most, and only a higher one for 25. It found one for 1 of the 2 that had none.", "In 14 random cases with no spin in the narrower cells, VASP's r²SCAN+rVV10 gave the saddles' heights over their two ends within 0.008 eV of this program's on average (1.0% of their mean size), and 0.04 eV at worst."], "search": "The learned potential PET-MAD relaxed 112 starts, and then 64 changes to the lowest. The starts brought the free molecule down onto the layer or into a hole in it, or took its poses from the clean face, so a lower form may lie behind a barrier. Some were set aside, as a spectator rose out of contact with the slab (1 start). Another learned potential relaxed the lowest again. DFT relaxed 4 of the proposed structures.", "reaction": "SiCl4(g) → SiCl4*", "its_energy_eV": {"covered": {"rev-vdW-DF2": -0.33, "r²SCAN+rVV10": -0.36, "optB88-vdW": -0.48, "RPBE": 0.19, "range": "0.67 eV, 197% of their mean size (0.15 eV without RPBE)", "signs": "differ, but only by RPBE's"}, "clean": {"rev-vdW-DF2": -0.4, "r²SCAN+rVV10": -0.42, "optB88-vdW": -0.51, "RPBE": 0.22}}, "rise_from_the_clean_face_eV": {"rev-vdW-DF2": 0.07, "r²SCAN+rVV10": 0.06, "optB88-vdW": 0.03, "RPBE": -0.03, "range": "0.10 eV, of values near zero (0.04 eV without RPBE)", "signs": "too near zero to tell"}, "in_rev-vdW-DF2": {"bonded": "it lies clear of the slab", "bonded_on_the_clean_face": "no bond to the slab", "bonds_to_the_slab_Å": "none, and the nearest contact is 5.07 Å", "own_bonds_Å": {"Cl1–Si2": 2.04, "Si2–Cl3": 2.04, "Si2–Cl4": 2.04, "Si2–Cl5": 2.04}, "bader_charge_e": 0.01, "bader_charges_e": {"Cl1": -0.71, "Si2": 2.87, "Cl3": -0.72, "Cl4": -0.71, "Cl5": -0.71}, "work_function_eV": {"the_layer_alone": 5.88, "with_it": 5.87}, "wavenumbers_cm-1": "15 15 24 29 32 34 140 140 207 208 208 396 584 584 595", "to_the_nearest_spectators_Å": ["Cl1–Cl(l) 3.67", "Cl4–Cl(l) 3.68", "Cl4–Cl(l) 3.75"], "structure_Å": "Cl1 0.00 0.00 4.39; Si2 1.65 -0.94 5.11; Cl3 1.65 -0.87 7.14; Cl4 3.32 -0.02 4.40; Cl5 1.64 -2.89 4.51; Cl(l) -0.44 -2.20 1.48; Cl(l) 3.72 -2.22 1.48; Cl(l) 5.38 1.21 1.52"}, "doubts": ["Some of these results are doubtful; see the notes after them."], "notes_on_the_results": {"doubts": ["SiCl4*, with the layer, moves an atom of the slab by about 1.46 Å, so it doesn't simply lie on the face as that was cut."]}, "run_times": ["a search for a fragment's layers with the learned potential PET-MAD (126 atoms): 2,509 s on 16 vCPUs (AMD EPYC).", "anneals by molecular dynamics, and relaxations with a learned potential, and not DFT (118 atoms): 99 s on one shared H100.", "relaxations with a learned potential, and not DFT, 2 runs (118 to 123 atoms): 2 s each on one shared H100.", "rev-vdW-DF2 relaxation of a slab in our DFT code, 8 runs (118 to 123 atoms): 76 to 535 s each on 16 vCPUs (AMD EPYC, Intel Xeon).", "rev-vdW-DF2 single point on a slab in our DFT code, with a search for lower electronic states, 4 runs (118 to 123 atoms): 45 to 503 s each on 16 vCPUs (AMD EPYC, Intel Xeon).", "a search for a fragment's poses with the learned potential PET-MAD (113 atoms): 626 s on 16 vCPUs (AMD EPYC).", "a search for a fragment's poses among spectators with the learned potential PET-MAD (123 atoms): 872 s on 16 vCPUs (Intel Xeon).", "r²SCAN+rVV10 single point on a slab in our DFT code, with a search for lower electronic states, 2 runs (118 to 123 atoms): 171 to 293 s each on 16 vCPUs (AMD EPYC).", "optB88-vdW single point on a slab in our DFT code, with a search for lower electronic states, 2 runs (118 to 123 atoms): 106 to 127 s each on 16 vCPUs (Intel Xeon).", "RPBE single point on a slab in our DFT code, with a search for lower electronic states, 2 runs (118 to 123 atoms): 93 to 114 s each on 16 vCPUs (Intel Xeon).", "rev-vdW-DF2 force constants of an adsorbate by finite differences in our DFT code (123 atoms): 802 s on 16 vCPUs (Intel Xeon)."]}